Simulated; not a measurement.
{"material": "amorphous Al₄₇Si₃₃Sr₂₀ oxide", "family": "silicate glasses and oxynitrides", "design": {"base": "Al", "second": "Si", "second_percent": 33, "third": "Sr", "third_percent": 20, "fourth": null, "fourth_percent": 0, "nitrogen": 0}, "nominal_atomic_percent": {"Al": 18.32, "O": 61.01, "Si": 12.87, "Sr": 7.8}, "method": "One cell of this glass, which learned potentials quenched from the melt and DFT then relaxed. One cell's values scatter about the glass's. Springs kept the hot anions from pairing. So fast a quench leaves more disorder than a real glass has, and the composition may really crystallise or unmix. VASP then calculated the cells in r²SCAN+rVV10 at one k-point, without spin. A cell counts as relaxed if no force is over 0.15 eV/Å. A learned potential proposes how the ions follow a strain or a field, and directions in which it slides are pinned. That can leave one cell's modulus a fifth too high. The moduli are Voigt's averages, an upper bound. Neighbours are counted within 1.32 times the cation's usual distance to its three nearest anions, and their means are over the cations. The mean bond length averages each kind of bond's median. The formation energy is from the elements' crystals and molecules, whose runs had their own cutoff and k-meshes, with no correction. The electrons' responses are plain r²SCAN's. The spectrum is of independent electrons on a finer mesh, with the empty bands raised by HSE06's shift. Tauc's line is fitted where α is 30,000 to 200,000 per cm, and no gap is given where it ends well below the cells' lowest transitions. The index is at 633 nm, from ε∞ in a finite field, with that spectrum's dispersion.", "check_against_measurements": {"summary": "Against measurements on dense films and bulk glasses of oxides and oxynitrides, this method's mean error, and its root-mean-square error in a change, were: density 1% low and 5% (45 cases); Young's modulus 18% low and 21% (29 cases); index 1% high and 3% (34 cases); dielectric constant κ 3% low and 37% (76 cases); Tauc gap 13% low and 23% (31 cases, and 1 with no value). Over amorphous materials of all sorts, they were 1% high and 2% for 50 bond lengths, and 1% high and 13% for 53 coordination numbers. No formation energy or thermal conductivity was compared.", "properties": {"density": {"bar": "met", "least_change_taken_as_resolved": "12%"}, "Young's modulus": {"bar": "missed, with an error in a change of 21% (23% among films), against a bar of 11% and 64% for predicting no change", "least_change_taken_as_resolved": "26%"}, "refractive index": {"bar": "missed, with an error in a change of 4.1% among films, against a bar of 3.5% and 19% for predicting no change", "least_change_taken_as_resolved": "7%"}, "dielectric constant κ": {"bar": "missed, with an error in a change of 37% (45% among films), against a bar of 15% and 90% for predicting no change", "least_change_taken_as_resolved": "45%"}, "Tauc gap": {"bar": "missed, with an error in a change of 23%, against a bar of 9% and 39% for predicting no change", "least_change_taken_as_resolved": "26%"}, "mean bond length": {"bar": "missed, with an error in a change of 2.7% among films, against a bar of 2% and 22% for predicting no change", "least_change_taken_as_resolved": "4%"}, "mean coordination number": {"bar": "missed, with an error in a change of 13% (15% among films), against a bar of 10% and 69% for predicting no change", "least_change_taken_as_resolved": "17%"}}}, "atoms_in_the_cell": {"Al": 18, "O": 60, "Si": 13, "Sr": 7}, "density_g_per_cm3": 3.096, "youngs_modulus_gpa": 83.648, "mean_coordination": 4.711, "mean_bond_length_angstrom": 1.962, "formation_energy_ev_per_atom": -3.183, "bulk_modulus_gpa": 52.773, "shear_modulus_gpa": 33.843, "failures": [], "structure_from_the_learned_potential": {"cubic_cell_side_angstrom": 10.944, "positions_angstrom": {"Al": [[9.521, 0.336, 4.58], [4.472, 9.281, 2.731], [6.468, 6.774, 1.747], [10.64, 7.907, 9.033], [6.69, 9.271, 0.466], [7.224, 0.686, 6.601], [4.496, 10.46, 5.688], [7.567, 2.961, 5.114], [1.233, 10.767, 5.051], [6.466, 0.742, 3.614], [0.862, 5.36, 3.427], [2.87, 2.855, 10.679], [10.707, 2.578, 3.601], [9.859, 6.588, 6.338], [4.371, 5.836, 3.727], [8.888, 1.629, 1.328], [0.205, 3.609, 0.838], [2.703, 5.567, 1.274]], "O": [[2.958, 7.154, 0.567], [6.607, 8.484, 9.847], [7.11, 6.295, 0.166], [7.882, 6.688, 2.758], [2.797, 5.443, 3.089], [5.349, 10.217, 4.052], [10.478, 10.763, 6.106], [7.102, 6.321, 8.389], [7.958, 2.267, 6.705], [9.091, 7.363, 9.676], [2.607, 9.515, 10.093], [4.178, 1.693, 10.906], [2.583, 7.129, 6.091], [9.911, 2.127, 9.225], [5.535, 0.279, 6.875], [3.877, 10.545, 1.708], [4.248, 3.603, 7.361], [6.136, 2.05, 4.694], [0.315, 6.968, 7.65], [3.546, 4.326, 0.363], [7.987, 2.487, 0.158], [9.965, 5.136, 3.167], [0.409, 5.824, 5.504], [8.29, 9.039, 1.143], [3.21, 8.246, 3.223], [9.234, 2.199, 4.529], [1.87, 2.608, 6.458], [10.096, 2.686, 1.964], [0.652, 7.757, 10.444], [9.227, 5.123, 7.256], [5.536, 1.548, 2.2], [8.634, 6.42, 5.102], [4.529, 4.6, 5.004], [1.11, 9.258, 4.316], [10.569, 9.598, 8.519], [0.984, 5.055, 1.397], [7.777, 3.921, 9.072], [7.58, 4.28, 3.953], [2.916, 0.186, 5.368], [5.319, 5.629, 2.282], [4.443, 8.909, 6.6], [2.009, 4.961, 7.587], [1.373, 2.383, 0.472], [1.392, 9.122, 1.535], [9.482, 9.809, 3.445], [5.945, 10.783, 0.126], [2.413, 2.712, 9.011], [4.741, 6.234, 7.113], [1.061, 3.635, 3.884], [7.89, 0.536, 2.361], [9.853, 0.173, 0.965], [0.726, 7.093, 2.983], [9.323, 8.334, 6.563], [6.656, 4.496, 6.642], [9.898, 4.281, 10.707], [0.337, 0.949, 4.03], [7.751, 0.028, 4.958], [5.802, 8.443, 1.801], [5.007, 7.193, 4.72], [8.23, 10.522, 7.556]], "Si": [[1.598, 8.437, 3.044], [8.952, 3.181, 9.946], [8.988, 10.201, 1.987], [5.04, 4.738, 6.528], [8.535, 5.544, 3.757], [4.186, 7.4, 6.117], [2.626, 3.417, 7.595], [7.73, 4.937, 7.814], [9.616, 9.801, 7.216], [4.838, 0.674, 1.019], [2.016, 8.404, 0.157], [7.496, 7.118, 9.734], [1.436, 6.185, 6.721]], "Sr": [[3.207, 2.568, 4.397], [4.728, 9.985, 8.922], [9.976, 6.669, 1.092], [5.87, 3.738, 0.789], [10.369, 2.798, 6.946], [7.459, 8.472, 4.765], [0.663, 0.37, 10.172]]}}, "structure_relaxed_by_dft": {"cubic_cell_side_angstrom": 10.915, "positions_angstrom": {"Al": [[9.49, 0.348, 4.582], [4.454, 9.27, 2.718], [6.441, 6.751, 1.737], [10.64, 7.877, 9.01], [6.674, 9.259, 0.461], [7.215, 0.68, 6.623], [4.499, 10.425, 5.669], [7.522, 2.967, 5.131], [1.221, 10.75, 5.052], [6.446, 0.758, 3.615], [0.858, 5.353, 3.426], [2.838, 2.852, 10.64], [10.665, 2.579, 3.589], [9.843, 6.576, 6.32], [4.381, 5.764, 3.705], [8.84, 1.617, 1.325], [0.185, 3.615, 0.843], [2.69, 5.567, 1.27]], "O": [[2.972, 7.164, 0.601], [6.596, 8.478, 9.809], [7.089, 6.288, 0.15], [7.847, 6.677, 2.753], [2.791, 5.438, 3.079], [5.349, 10.192, 4.032], [10.457, 10.763, 6.114], [7.09, 6.312, 8.343], [7.946, 2.264, 6.713], [9.08, 7.352, 9.635], [2.598, 9.515, 10.082], [4.166, 1.714, 10.862], [2.594, 7.094, 6.061], [9.886, 2.124, 9.192], [5.526, 0.268, 6.869], [3.858, 10.551, 1.714], [4.262, 3.577, 7.4], [6.092, 2.054, 4.704], [0.337, 6.929, 7.632], [3.507, 4.332, 0.329], [7.948, 2.459, 0.139], [9.93, 5.119, 3.159], [0.414, 5.806, 5.466], [8.267, 8.999, 1.148], [3.186, 8.272, 3.259], [9.196, 2.206, 4.525], [1.909, 2.547, 6.408], [10.043, 2.683, 1.954], [0.667, 7.728, 10.429], [9.22, 5.101, 7.23], [5.529, 1.58, 2.195], [8.612, 6.415, 5.097], [4.491, 4.549, 5.0], [1.053, 9.229, 4.346], [10.583, 9.567, 8.503], [0.974, 5.06, 1.385], [7.73, 3.915, 9.05], [7.541, 4.278, 3.969], [2.916, 0.161, 5.342], [5.313, 5.573, 2.246], [4.466, 8.866, 6.56], [1.998, 4.901, 7.534], [1.353, 2.386, 0.483], [1.372, 9.123, 1.553], [9.448, 9.778, 3.462], [5.93, 10.771, 0.13], [2.366, 2.67, 8.978], [4.737, 6.196, 7.089], [1.065, 3.623, 3.858], [7.856, 0.521, 2.368], [9.823, 0.17, 0.969], [0.714, 7.082, 2.977], [9.323, 8.317, 6.552], [6.649, 4.465, 6.601], [9.85, 4.279, 10.681], [0.326, 0.947, 4.017], [7.728, 0.04, 4.971], [5.772, 8.421, 1.782], [5.02, 7.13, 4.679], [8.221, 10.491, 7.574]], "Si": [[1.573, 8.434, 3.066], [8.916, 3.172, 9.913], [8.969, 10.163, 1.997], [5.027, 4.695, 6.516], [8.501, 5.534, 3.754], [4.199, 7.359, 6.078], [2.632, 3.365, 7.564], [7.717, 4.92, 7.778], [9.61, 9.783, 7.215], [4.828, 0.703, 1.016], [2.014, 8.4, 0.181], [7.483, 7.112, 9.69], [1.446, 6.15, 6.686]], "Sr": [[3.212, 2.521, 4.323], [4.706, 9.971, 8.899], [9.942, 6.671, 1.096], [5.854, 3.771, 0.63], [10.373, 2.779, 6.926], [7.444, 8.456, 4.751], [0.67, 0.369, 10.155]]}}, "run_times": ["melt and quench on the learned potential PET-MAD-S 1.6 (with VASP's single points, to correct its pressure), 6 runs (97 to 100 atoms): 6,417 to 7,114 s each on 4 vCPUs (AMD EPYC).", "r²SCAN+rVV10 relaxation in VASP, 6 runs (97 to 100 atoms): 245 to 1,339 s each on 16 vCPUs (AMD EPYC, Intel Xeon).", "r²SCAN response to a field in VASP, 4 runs (97 to 100 atoms): 1,261 to 1,835 s each on 16 vCPUs (AMD EPYC).", "r²SCAN+rVV10 force constants in VASP, 4 runs (97 to 100 atoms): 495 to 776 s each on 16 vCPUs (AMD EPYC, Intel Xeon).", "r²SCAN+rVV10 elastic constants in VASP, 6 runs (97 to 100 atoms): 726 to 1,930 s each on 16 vCPUs (AMD EPYC, Intel Xeon).", "HSE06 levels in VASP, 4 runs (97 to 100 atoms): 166 to 195 s each on 16 vCPUs (AMD EPYC).", "r²SCAN optical spectrum in VASP, 4 runs (97 to 100 atoms): 583 to 700 s each on 16 vCPUs (AMD EPYC).", "r²SCAN response to a field in VASP (again, by damped steps, as the Born charges had missed their sum rule) (97 atoms): 1,118 s on 16 vCPUs (Intel Xeon)."]}